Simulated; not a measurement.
{"formula": "HfZrO4", "space_group": "P-1", "property": "a calculation that gave no result", "of": {"calculation": "a search for hops in a learned potential", "settings": {"ion": "O", "by": "interstitial"}}, "method": {"name": "a search for hops in a learned potential, for the crystal as relaxed in r²SCAN", "program": "UPET 0.3.1, and the DFT code"}, "notes": ["The remaining notes are on the crystal's structure and ground state.", "The gap in r²SCAN is typically 20 to 30% too narrow, by our tests."], "structure": {"cell": {"a": 5.134, "b": 5.204, "c": 5.313, "alpha": 89.89, "beta": 80.57, "gamma": 89.85}, "sites": [["Hf", "2i", 0.223, 0.4588, 0.2084], ["Zr", "2i", 0.2246, 0.0427, 0.7095], ["O", "2i", 0.0505, 0.7553, 0.9783], ["O", "2i", 0.052, 0.7404, 0.4781], ["O", "2i", 0.429, 0.1673, 0.3436], ["O", "2i", 0.4319, 0.3343, 0.8448]], "relaxed_in": "r²SCAN", "starting_structure": "an ordered model of a disordered alloy, made by putting other elements into a structure from the Materials Project or the Crystallography Open Database and relaxing it with the learned potential PET-OMat"}, "ground_state": {"method": "r²SCAN", "program": "dft", "energy_above_hull_meV_per_atom": 0, "magnetic_order": "none"}, "notes_on_the_results": {"notes": ["No barrier is given for interstitial O, since the search in the learned potential failed to reach the saddle of a hop that may decide the barrier, and a second search, in PET-OMat, gave no sound path either. So DFT had no sound path to calculate. The search ran in the learned potential PET-MAD, in a supercell of 48 atoms that repeats every 8.5 Å, with the crystal's lattice held. The interstitial and its saddles were then relaxed again in a cell of 288 atoms (15.9 Å), whose energies are given. The potential has no notion of charge. The interstitial can rest in several forms. Form A is at (0.37, 0.07, 0.26), with 2 Zr at 2.20 to 2.39 Å and 1 O at 1.48 Å. Form B, which is 0.05 eV higher, is at (0.61, 0.58, 0.29), with 1 Hf at 2.18 Å, 1 Zr at 2.20 Å and 1 O at 1.49 Å. Form C, which is 0.79 eV higher, is at (0.25, 0.68, 0.51), with 1 Hf at 2.08 Å, 1 Zr at 2.17 Å and 1 O at 1.44 Å. Form D, which is 0.86 eV higher, is at (0.21, 0.81, 0.02), with 1 Zr at 2.12 Å, 1 Hf at 2.17 Å and 1 O at 1.45 Å. Energies are counted from the interstitial's lowest form. The interstitial's lowest hops are one from form A to form D, in which 2 atoms move together, by 2.83 and 0.93 Å, with its saddle at 0.86 eV; one from form A to form B, in which 2 atoms move together, by 2.35 and 0.87 Å, at 1.05 eV; one from form B to form D, in which 2 atoms move together, by 3.35 and 0.87 Å, at 1.39 eV; one from form B to form D, in which 2 atoms move together, by 2.71 and 0.93 Å, at 1.41 eV; one from form B to form C, in which 2 atoms move together, by 2.78 and 1.07 Å, at 1.45 eV in the smaller cell. A saddle that is given only for the smaller cell couldn't be followed into the larger. Of 40 candidate hops, 7 were followed to a saddle. As the potential relaxes them, without DFT, the hops that it followed to a saddle cross the crystal along [1 −1 0] at 1.41 eV, which is at best an upper limit. That figure doesn't count as a value. Halfway along, and roughly relaxed by the potential in the smaller cell, 3 hops whose saddles weren't reached lie at 0.31 eV (though its saddle is probably over 0.79), 0.33 eV (though its saddle is probably over 0.79) and 0.37 eV. The search broke down there, so that is no result. Their bands had their highest images at 20.52 eV, 20.11 eV and 3.25 eV when given up, which is no result either. The search was then repeated with PET-OMat as the potential. As the potential relaxes them, without DFT, the hops that it followed to a saddle cross the crystal along b at 0.93 eV, which is at best an upper limit. That figure doesn't count as a value. Halfway along, and roughly relaxed by the potential in the smaller cell, one hop whose saddle wasn't reached lies at 0.26 eV. The search broke down there, so that is no result. Its band had its highest image at 2.09 eV when given up, which is no result either. Every barrier, place, length and energy here, but the perfect crystal's, comes from structures that the learned potential relaxed and DFT didn't. Fixed settings of the search for hops, unless a run says otherwise: BFGS relaxes the defect's forms to 0.015 eV/Å or for 150 steps, whichever comes first. A band starts with 5 to 9 images between its ends, and has springs of 1 eV/Å² and the improved tangent. FIRE moves it to 0.3 eV/Å or for 25 steps, and then, with its top image climbing and looser limits for the others, to 0.04 eV/Å or for 80 steps. A band that passes a resting place is split there. A top image that hasn't settled is then moved on its own, by BFGS. A hop is given up if its ends relax to other places, if over 0.12 eV/Å is left on its top image, or if an atom jumps over 2.2 Å between images. In a larger cell BFGS relaxes each form and saddle to 0.01 eV/Å or for 110 steps, with a saddle kept from moving along its band. Any band still running 120 minutes into the search is stopped, and so is any relaxation at 180 minutes. Within one search, any second potential only recalculates the energies, with no atom moved, and its figures aren't given here.", "In hindsight, the atoms don't move in step in the hops whose moves are 2.35 and 0.87 Å; and 3.35 and 0.87 Å; and 2.71 and 0.93 Å, though they're said to move together. At the top of each path, at least one of them has under a third of the fastest one's pace, for the length of its move."]}, "run_times": {"this_calculation": ["The learned potential PET-MAD, relaxations and nudged elastic bands for an interstitial's hops (49 atoms, at least 7 paths, minima and saddles relaxed again with 289 atoms): 1.7 h on 16 vCPUs (AMD EPYC).", "The learned potential PET-OMat, relaxations and nudged elastic bands for an interstitial's hops (49 atoms, at least 13 paths, minima and saddles relaxed again with 289 atoms): 42 min on 16 vCPUs (AMD EPYC).", "Together these used 38 vCPU-hours."]}}